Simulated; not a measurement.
{"formula": "C2H6ClCuN7", "space_group": "P2_1/c", "property": "vacancy", "of": {"defect": "H vacancy", "site": ["H", "4e", 0.4035, 0.7026, 0.9304], "charge": 0}, "method": {"name": "r²SCAN+rVV10 supercell, relaxed in a fixed cell", "program": "dft", "known_error": "In 25 pure metals the vacancy's energy was 0.3 eV from the measured one on average and up to 1.1 eV off, and five vacancies other than O's in compounds with a gap were 0.2 to 1.1 eV too low; no alloy or metallic compound was checked, and of magnetic compounds only two oxides, whose O vacancies were 0.3 and 0.9 eV too high."}, "notes": ["It is in an antiferromagnetic supercell of 136 atoms that repeats every 10.8 Å.", "In the compound the chemical potential of H is at most its element's, and wherever it is lower, the vacancy costs less by as much.", "Only the neutral defect was calculated, though in a crystal with a gap a charged one may cost less.", "An element's sites are numbered in the order in which the structure lists them.", "The remaining notes are on the crystal's structure and ground state.", "r²SCAN makes azides too stable beside N₂. So an azide can seem stable though the real one would release energy by giving off N₂.", "Without a U, the gap in r²SCAN+rVV10 of a compound with moments on an open d shell can be several times too narrow.", "r²SCAN+rVV10 can choose the wrong magnetic order, or give one to a crystal that really has none."], "structure": {"cell": {"a": 5.421, "b": 11.106, "c": 12.211, "beta": 107.19}, "sites": [["Cu", "4e", 0.2469, 0.0697, 0.0067], ["C", "4e", 0.2141, 0.1317, 0.5433], ["C", "4e", 0.4261, 0.1799, 0.4994], ["N", "4e", 0.1244, 0.5613, 0.5928], ["N", "4e", 0.1712, 0.5422, 0.6946], ["N", "4e", 0.2205, 0.5253, 0.7911], ["N", "4e", 0.2504, 0.6671, 0.2114], ["N", "4e", 0.3423, 0.2127, 0.9272], ["N", "4e", 0.3265, 0.6139, 0.2962], ["N", "4e", 0.3987, 0.5583, 0.3837], ["H", "4e", 0.0379, 0.1145, 0.4741], ["H", "4e", 0.1914, 0.235, 0.8577], ["H", "4e", 0.2763, 0.0513, 0.5951], ["H", "4e", 0.4035, 0.7026, 0.9304], ["H", "4e", 0.4899, 0.1855, 0.897], ["H", "4e", 0.4791, 0.1082, 0.4491], ["Cl", "4e", 0.1254, 0.2394, 0.6367]], "relaxed_in": "r²SCAN+rVV10", "starting_structure": "a measured one from the Crystallography Open Database"}, "values": {"formation_energy_with_its_atom_put_in_its_element_eV": 1.58, "the_same_with_no_atom_moved_eV": 2.45, "element_as": "H₂ molecules", "change_of_net_moment_muB": 1.0}, "ground_state": {"method": "r²SCAN+rVV10", "program": "dft", "energy_above_hull_meV_per_atom": 399, "magnetic_order": "antiferromagnetic"}, "notes_on_the_results": {"notes": ["Of the sites that DFT relaxed, the cheapest is H4.", "Relaxing moves the nearest atom, C, by 0.07 Å outwards. The distances that shorten by 0.4 Å or more, to under 3.6 Å, are 1 Cl–H from 3.86 to 2.71 Å, 1 Cu–H from 3.92 to 3.41 Å, 1 Cl–H from 3.69 to 3.26 Å, 1 H–N from 3.24 to 2.57 Å, 1 H–N from 4.29 to 2.88 Å, 1 H–N from 4.19 to 2.98 Å and 3 more, which may include new bonds. One further H atom moves by 1.4 Å.", "The crystal's gap in r²SCAN+rVV10 is 1.12 eV, and the vacancy leaves no level deep in it, and no free electrons or holes. Its filled levels lie up to about 0.2 eV above the valence band.", "A learned potential (PET-OMat) gave DFT its first guesses, and found no other low minimum by pushing the atoms around this vacancy. DFT also started from the undistorted crystal, and that gave the form that counts. Also relaxed: H6 from the undistorted crystal, at the same energy (its largest move is H's 0.42 Å); H6 from its first guess, 0.08 eV higher (its largest move is H's 1.18 Å and its highest filled level lies about 1.0 eV above the valence band); H1, 0.49 eV higher (its largest move is H's 0.35 Å); H2, 0.58 eV higher; H5, 0.76 eV higher. H3 doesn't count, since on relaxing a neighbour moves into the vacancy.", "The remaining notes are on the crystal's structure and ground state.", "Its volume ends 8% smaller than in the measured structure from which it began. The calculation leaves out thermal and zero-point expansion."]}, "run_times": {"this_property": ["The learned potential PET-OMat, relaxations of a supercell with a vacancy (135 atoms, 6 defect positions): 14 min on 16 vCPUs (AMD EPYC).", "r²SCAN+rVV10 relaxation in a fixed cell, 13 runs (6 k-points, spin-polarised): from 65 s (136 atoms, 7 steps) to 3.1 min (135 atoms, 20 steps) on 16 vCPUs (AMD EPYC), summing to 25 min.", "r²SCAN+rVV10 single point, 15 runs (spin-polarised): from 24 s (136 atoms, 6 k-points) to 82 s (135 atoms, 12 k-points) on 16 vCPUs (AMD EPYC), summing to 12 min.", "Together these used 14 vCPU-hours.", "Its runs, timed or not, include those on the perfect crystal, but not any shared ones behind its element's energy."]}}